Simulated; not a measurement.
{"material": "amorphous SiO₂/largely crystalline HfO₂ with an oxide layer of 75% Lu and 25% Gd", "family": "dipole layers between amorphous silica and largely crystalline hafnia", "design": {"dopant": "Lu", "codopant": "Gd", "share": 25}, "added_cations_1e14_per_cm2": {"Gd": 1.81, "Lu": 5.44}, "method": "Learned potentials made this structure. NEP89 quenched the two films, and PET-MAD relaxed them, and then, with every mass set to 25 u, melted the middle of the stack at 5000 K, held it at 3200 K for 4.5 ps, cooled it to 1400 K in 9 ps and then to 100 K, and relaxed it. r²SCAN in VASP at 420 eV (PAW, Γ point, dipole correction) then relaxed it for up to 12 steps, towards 0.12 eV/Å. Atoms tagged 0 stayed where the potentials put them, and those tagged 2 moved as one body. A threshold shift is the vacuum step of a blank, which is the same stack with a layer of HfO₂, less this stack's. The learned potential is poor for open 4f shells, so it melted Y in place of Gd, and only the DFT relaxation tells the two apart. There Gd is trivalent, with its 4f electrons held in the core, so their levels are left out of the gap. Our DFT code has no PAW file of Eu, Gd or Yb with 4f in the core, so VASP calculated these cells. The undoped ones are our DFT code's.", "check_against_measurements": "This method missed its check: for six elements, differences between mean shifts were 0.32 V off, where 0.25 was allowed and predicting no change gives 0.44. That supports a large change's direction, and not its size. The other quantities are unchecked. Measured with Gd alone, in other stacks: about −0.35 V from a cap of unknown dose, though +0.11 V without the gate's silicon overlayer (Caraveo-Frescas et al., Applied Physics Letters, 2012). No measured shift was compared for Lu.", "limits": "There is no silicon channel, gate metal or fixed charge, and the layer was put at the interface by hand. The potentials have no explicit long-range electrostatics. PET-MAD's energies favour large dipoles more than r²SCAN's do, so it probably exaggerates differences between layers. The slab's free faces can set its gap. The melt's height is fixed by an assumed volume for each oxide, which the added thickness mostly repeats.", "note": "This is one small glass. Its step scatters from glass to glass by 0.6 to 1.2 V, depending on the layer, so only the mean of many is a prediction. A state's shares are of its weight inside VASP's PAW spheres, and another division would give other shares.", "zero_of_the_shifts": "The blank only adds HfO₂ to HfO₂, which should shift nothing, yet its vacuum step lies 0.26 ± 0.05 V from that of the stack with no layer, for an unknown cause. So the zero of these shifts is unsure by about that much, and those from the blank were mostly more negative than the measured ones.", "threshold_shift_of_all_cells_V": {"mean": -0.373, "standard_error": 0.072, "cells": 128, "mean_from_the_stack_with_no_layer": -0.108}, "r2SCAN": {"vacuum_step_hafnia_less_silica_eV": -0.954, "slab_gap_eV": 4.263, "highest_filled_state_shares": {"O": 0.92, "Si": 0.0, "Hf": 0.05, "Gd": 0.02, "Lu": 0.01}, "lowest_empty_state_shares": {"O": 0.15, "Si": 0.0, "Hf": 0.84, "Gd": 0.0, "Lu": 0.01}, "threshold_shift_V": -0.742, "largest_force_left_eV_per_angstrom": 0.821, "dopants": {"Gd": {"effective_coordination_number": 5.83, "oxygen_bond_angstrom": 2.292, "share_of_its_oxygens_on_Si": 0.2, "share_of_its_oxygens_on_Hf": 0.6}, "Lu": {"effective_coordination_number": 4.85, "oxygen_bond_angstrom": 2.168, "share_of_its_oxygens_on_Si": 0.52, "share_of_its_oxygens_on_Hf": 0.48}}, "Si_O_Si_bridges": 42, "oxygens_on_one_Si": 12, "O_O_bonds": 0}, "structure_from_the_learned_potentials": {"cell_angstrom": [10.5, 10.5, 29.0], "elements": "O O O O O Si Si O O O O O O O Si O O Si O O O Si Si Si Si O O Si O O O Si O Si O O O O O O O Si O O O Si O Si O O Si Si O O Si O Si O O Si Si O O O Si O Si O O Si O Si O O O O Hf Hf O Hf Hf O O O O O O O O Hf O O Hf Hf O Hf O Hf Hf O O O Hf O Hf Hf O Hf O Hf O O O O Hf O Hf Hf O Hf O Hf O Hf O O O O O O O O O O O O O O O Hf Hf Hf O O Gd O Lu Lu O Lu O Gd O Lu O O O O O O Lu Lu O O", "tags": "00010000110000011110000101110100111110010010011010111110110100111001111021121221221111122221212221111121122211212212122211121112221211222121211211111111111111111111", "positions_angstrom": [[8.595, 2.858, 5.236], [7.49, 2.323, 7.546], [4.572, 2.184, 7.831], [5.148, 4.486, 11.955], [8.938, 7.068, 8.487], [7.246, 3.088, 6.137], [4.482, 1.883, 6.241], [7.182, 4.684, 6.42], [4.444, 2.577, 10.488], [5.761, 0.529, 9.636], [0.291, 10.341, 7.901], [3.583, 8.041, 5.784], [9.866, 8.601, 6.194], [5.073, 6.066, 6.348], [10.054, 2.414, 5.838], [10.263, 3.915, 11.799], [2.483, 3.918, 11.826], [4.495, 1.462, 9.327], [3.091, 0.631, 9.65], [5.875, 2.416, 5.557], [7.478, 7.368, 6.386], [3.532, 6.531, 6.388], [8.811, 2.454, 8.468], [3.358, 8.353, 12.964], [6.568, 6.095, 6.923], [8.903, 3.715, 9.456], [1.263, 1.766, 12.487], [0.318, 0.838, 15.822], [2.935, 6.519, 7.909], [3.598, 4.887, 9.746], [10.207, 0.818, 5.5], [3.209, 9.513, 6.372], [0.32, 2.401, 16.346], [9.753, 8.862, 11.859], [0.189, 9.885, 12.687], [8.461, 8.545, 12.821], [9.02, 1.156, 9.375], [2.65, 5.409, 5.574], [6.499, 6.269, 8.544], [2.619, 7.27, 11.982], [4.184, 0.282, 5.996], [2.167, 3.931, 6.115], [1.295, 6.03, 9.849], [8.343, 9.506, 8.013], [10.048, 2.59, 7.448], [7.723, 6.693, 9.571], [3.316, 1.193, 18.292], [9.527, 10.202, 8.91], [8.265, 5.697, 10.824], [0.786, 3.398, 5.412], [3.887, 3.969, 11.038], [1.469, 0.287, 13.099], [9.505, 9.448, 10.356], [1.643, 8.73, 10.014], [1.154, 3.416, 12.625], [2.064, 4.099, 7.75], [3.007, 9.504, 9.541], [0.866, 6.481, 16.406], [1.741, 9.798, 5.776], [8.848, 4.125, 11.017], [8.673, 8.107, 7.218], [3.147, 9.31, 7.974], [1.217, 3.971, 14.12], [2.805, 9.91, 12.686], [1.447, 7.332, 10.844], [3.262, 2.797, 5.711], [2.335, 5.307, 8.821], [7.066, 7.802, 10.558], [1.486, 0.446, 14.723], [6.373, 3.645, 12.751], [0.032, 7.45, 11.631], [0.245, 10.005, 6.31], [3.9, 2.835, 23.697], [3.096, 3.028, 19.915], [3.063, 4.538, 17.87], [1.459, 2.834, 23.758], [7.263, 1.168, 19.552], [2.608, 4.584, 23.332], [9.108, 8.083, 21.743], [9.808, 9.788, 18.427], [0.02, 6.333, 22.233], [9.149, 9.839, 23.694], [2.892, 6.188, 19.836], [0.345, 4.458, 18.042], [0.364, 6.262, 20.034], [0.804, 10.363, 17.065], [8.182, 3.161, 19.287], [9.148, 2.838, 23.696], [6.707, 2.836, 23.751], [2.607, 1.083, 23.331], [6.388, 1.086, 21.933], [8.134, 6.439, 19.42], [7.854, 4.585, 23.325], [1.677, 4.493, 19.625], [1.458, 9.832, 23.756], [0.021, 2.835, 22.227], [9.111, 1.092, 21.74], [9.17, 3.114, 17.46], [2.173, 1.242, 20.019], [5.621, 6.384, 20.151], [7.732, 2.918, 16.154], [4.922, 3.067, 16.367], [2.607, 8.082, 23.334], [8.946, 8.268, 17.259], [9.919, 6.457, 17.973], [5.269, 6.336, 22.223], [6.384, 4.586, 21.934], [7.855, 8.085, 23.325], [2.914, 9.794, 19.876], [4.531, 2.876, 18.3], [3.86, 1.086, 21.746], [5.862, 4.696, 18.27], [6.708, 6.336, 23.749], [3.901, 9.838, 23.703], [6.925, 8.1, 19.738], [3.859, 8.09, 21.746], [1.948, 7.974, 19.868], [7.857, 1.086, 23.323], [1.136, 1.085, 21.942], [0.023, 9.833, 22.227], [5.778, 8.131, 18.139], [7.089, 4.726, 19.852], [0.629, 2.697, 20.125], [5.27, 2.835, 22.224], [5.933, 1.054, 18.066], [5.809, 2.796, 20.093], [5.658, 9.864, 20.138], [1.134, 4.586, 21.946], [1.46, 6.333, 23.764], [3.903, 6.336, 23.7], [8.884, 1.112, 18.166], [6.708, 9.836, 23.751], [5.049, 8.271, 12.912], [0.397, 10.02, 20.123], [9.105, 4.592, 21.741], [3.856, 4.59, 21.744], [9.149, 6.335, 23.705], [4.78, 6.306, 16.361], [1.136, 8.08, 21.945], [4.389, 9.885, 18.396], [5.269, 9.836, 22.228], [4.4, 6.277, 18.333], [8.113, 9.722, 19.618], [6.385, 8.087, 21.934], [6.615, 4.98, 15.97], [7.635, 3.343, 11.737], [5.911, 9.499, 10.973], [8.358, 8.92, 15.197], [4.181, 8.78, 10.341], [1.563, 4.48, 16.144], [9.401, 0.28, 15.332], [6.214, 1.506, 15.558], [6.894, 4.882, 13.693], [5.152, 8.236, 15.407], [3.039, 8.02, 14.522], [7.04, 7.177, 14.865], [3.948, 9.684, 16.459], [0.676, 8.157, 18.357], [8.595, 5.156, 17.08], [3.21, 7.993, 18.159], [2.005, 8.515, 16.423], [6.962, 6.861, 12.775], [6.572, 9.859, 15.359], [5.965, 2.336, 13.547]]}, "structure_after_r2SCAN": {"cell_angstrom": [10.5, 10.5, 29.0], "elements": "O O O O O Si Si O O O O O O O Si O O Si O O O Si Si Si Si O O Si O O O Si O Si O O O O O O O Si O O O Si O Si O O Si Si O O Si O Si O O Si Si O O O Si O Si O O Si O Si O O O O Hf Hf O Hf Hf O O O O O O O O Hf O O Hf Hf O Hf O Hf Hf O O O Hf O Hf Hf O Hf O Hf O O O O Hf O Hf Hf O Hf O Hf O Hf O O O O O O O O O O O O O O O Hf Hf Hf O O Gd O Lu Lu O Lu O Gd O Lu O O O O O O Lu Lu O O", "tags": "00010000110000011110000101110100111110010010011010111110110100111001111021121221221111122221212221111121122211212212122211121112221211222121211211111111111111111111", "positions_angstrom": [[8.595, 2.858, 5.236], [7.49, 2.323, 7.546], [4.572, 2.184, 7.831], [5.17, 4.603, 11.828], [8.938, 7.068, 8.487], [7.246, 3.088, 6.137], [4.482, 1.883, 6.241], [7.182, 4.684, 6.42], [4.561, 2.604, 10.446], [5.791, 0.513, 9.581], [0.291, 10.341, 7.901], [3.583, 8.041, 5.784], [9.866, 8.601, 6.194], [5.073, 6.066, 6.348], [10.054, 2.414, 5.838], [10.273, 3.955, 11.696], [2.504, 3.808, 11.656], [4.534, 1.468, 9.309], [3.115, 0.67, 9.64], [5.875, 2.416, 5.557], [7.478, 7.368, 6.386], [3.532, 6.531, 6.388], [8.811, 2.454, 8.468], [3.393, 8.442, 12.835], [6.568, 6.095, 6.923], [8.932, 3.764, 9.38], [1.175, 1.838, 12.59], [0.521, 1.076, 15.906], [2.935, 6.519, 7.909], [3.638, 4.907, 9.677], [10.207, 0.818, 5.5], [3.209, 9.513, 6.372], [0.3, 2.667, 15.964], [9.781, 8.877, 11.841], [0.122, 9.942, 12.752], [8.456, 8.551, 12.724], [9.017, 1.158, 9.385], [2.65, 5.409, 5.574], [6.499, 6.269, 8.544], [2.679, 7.282, 11.922], [4.184, 0.282, 5.996], [2.167, 3.931, 6.115], [1.304, 6.036, 9.853], [8.343, 9.506, 8.013], [10.048, 2.59, 7.448], [7.716, 6.71, 9.55], [3.441, 1.517, 17.874], [9.527, 10.202, 8.91], [8.273, 5.728, 10.787], [0.786, 3.398, 5.412], [3.94, 3.987, 10.948], [1.447, 0.333, 13.078], [9.547, 9.454, 10.348], [1.663, 8.758, 10.002], [1.154, 3.504, 12.514], [2.064, 4.099, 7.75], [3.026, 9.541, 9.534], [0.763, 6.886, 15.965], [1.741, 9.798, 5.776], [8.857, 4.16, 10.935], [8.673, 8.107, 7.218], [3.147, 9.31, 7.974], [1.271, 4.259, 13.907], [2.751, 9.985, 12.558], [1.486, 7.35, 10.816], [3.262, 2.797, 5.711], [2.335, 5.307, 8.821], [7.055, 7.831, 10.516], [1.524, 0.414, 14.74], [6.388, 3.714, 12.571], [0.097, 7.49, 11.645], [0.245, 10.005, 6.31], [3.889, 3.156, 23.171], [2.914, 3.245, 19.436], [3.091, 4.859, 17.508], [1.448, 3.155, 23.232], [7.283, 1.51, 19.223], [2.597, 4.904, 22.806], [9.097, 8.404, 21.218], [9.68, 10.069, 17.987], [0.009, 6.654, 21.708], [9.138, 10.159, 23.168], [2.812, 6.54, 19.374], [0.416, 4.813, 17.556], [0.311, 6.605, 19.538], [1.104, 11.045, 17.347], [8.142, 3.453, 18.948], [9.137, 3.158, 23.17], [6.696, 3.156, 23.225], [2.596, 1.404, 22.805], [6.377, 1.407, 21.407], [8.131, 6.734, 19.078], [7.843, 4.906, 22.799], [1.686, 4.788, 19.203], [1.448, 10.152, 23.23], [0.01, 3.156, 21.702], [9.1, 1.412, 21.214], [9.208, 3.409, 17.178], [1.902, 1.442, 19.266], [5.6, 6.76, 19.652], [7.745, 3.084, 15.938], [4.948, 3.314, 16.031], [2.596, 8.403, 22.808], [8.713, 8.43, 17.109], [9.876, 6.746, 17.637], [5.259, 6.656, 21.698], [6.373, 4.907, 21.408], [7.844, 8.405, 22.8], [2.864, 10.129, 19.415], [4.513, 3.212, 17.953], [3.849, 1.407, 21.22], [5.813, 5.01, 17.909], [6.697, 6.657, 23.223], [3.89, 10.159, 23.177], [6.948, 8.411, 19.178], [3.848, 8.41, 21.221], [1.893, 8.355, 19.378], [7.846, 1.407, 22.797], [1.125, 1.405, 21.416], [0.012, 10.154, 21.701], [5.773, 8.433, 17.582], [7.112, 5.066, 19.409], [0.458, 3.035, 19.575], [5.259, 3.156, 21.699], [6.0, 1.311, 17.711], [5.758, 3.105, 19.646], [5.633, 10.079, 19.654], [1.123, 4.907, 21.42], [1.45, 6.654, 23.238], [3.892, 6.656, 23.174], [8.926, 1.465, 17.893], [6.698, 10.157, 23.226], [5.071, 8.39, 12.809], [0.336, 10.274, 19.662], [9.094, 4.912, 21.215], [3.846, 4.91, 21.218], [9.138, 6.655, 23.179], [4.692, 6.496, 15.988], [1.125, 8.4, 21.419], [4.408, 10.24, 17.997], [5.258, 10.157, 21.702], [4.362, 6.591, 17.93], [8.08, 10.07, 19.218], [6.375, 8.407, 21.409], [6.571, 5.128, 15.709], [7.642, 3.323, 11.583], [5.964, 9.548, 10.955], [8.375, 8.926, 14.986], [4.199, 8.855, 10.37], [1.683, 5.016, 15.78], [9.752, 0.01, 15.77], [6.223, 1.617, 15.326], [6.968, 4.958, 13.459], [5.21, 8.45, 15.274], [3.048, 8.174, 14.393], [7.04, 7.286, 14.683], [4.051, 10.084, 16.037], [0.631, 8.525, 17.834], [8.561, 5.383, 16.85], [3.208, 8.345, 17.712], [2.009, 8.942, 16.078], [6.917, 6.906, 12.647], [6.721, 9.996, 14.977], [5.862, 2.427, 13.323]]}, "run_times": ["melt and quench of 2 cells with the learned potential PET-MAD, 64 runs (164 atoms): 4,223 to 5,994 s each on 4 vCPUs (AMD EPYC).", "r²SCAN relaxation in VASP, 128 runs (164 atoms): 2,207 to 19,687 s each on 16 vCPUs (AMD EPYC, Intel Xeon).", "HSE06 single point in VASP, 4 runs (164 atoms): 1,446 to 2,193 s each on 16 vCPUs (AMD EPYC)."]}